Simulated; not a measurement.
{"film": "amorphous Ga–Zn oxide (Ga:Zn = 1:1)", "defect": "one added H", "method": "Plane-wave PAW DFT in VASP 6.6.1, with the potentials In_d, Ga_d_GW, Zn, O and H, at 450 eV, in a periodic amorphous cell of about 72 metal atoms, made self-consistent at the one k-point (¼, ¼, ¼). Each run begins with a rough one in PBEsol, which in a charged cell gives a BRMIX warning, as it starts from neutral atoms. Every run is a single point at a structure that r²SCAN relaxed in our DFT code, in a cell that a learned potential had quenched. A defect's structure is a minimum from a search about one site. It needn't be the lowest there, nor its charge the stable one. The cell has one defect for about 100 O, and a uniform background cancels any charge. Its O are matched to the perfect film's by the least movement, which also names any vacant site, and a distance from the defect is from the nearest of that site and its H. r²SCAN and LAK are meta-GGAs, and HSE06 is a screened hybrid. A quadrupole coupling, as NMR sees it, is C_Q = eQV_zz/h, where V_zz is the largest principal value in size of the electric field gradient at the nucleus, with the atoms at rest and no spin. η is that tensor's asymmetry, from 0 to 1, and near 1 the sign of C_Q means little. Q is 2.85783 for ²H, −25.58 for ¹⁷O, 772 for ¹¹⁵In, 107 for ⁷¹Ga and 122 for ⁶⁷Zn, in mb (Pyykkö, Mol. Phys. 116, 1328, 2018), the last good to 8%. The cores are frozen, so their polarisation is left out. The atoms described are any H, any hydroxyl's O, the nearest metal to any H on metal and, where electrons are trapped, the nearby metal or pair of metals whose spheres gain most s electrons in r²SCAN. Beside an H, those must also match the metals that hold the electrons in our DFT code. If that leaves no O or no metal, the most changed one is added, which is that within 4 Å whose 1s level the defect moves most, up or down. In, Ga and Zn count as bonded to O within 2.65, 2.35 and 2.5 Å, and to H within 2.45, 2.2 and 2.25, and H to O within 1.3.", "film's_making": "The film is modelled by 8 cubic, periodic and stoichiometric cells of 162 atoms, with no surface and no hydrogen of their own. A learned potential cooled each from a melt, at 10 K/ps from 1,900 to 700 K, at no pressure. r²SCAN relaxed the cells to zero pressure, though a cube keeps a shear stress of about 1 GPa, and aged them: it put a vacancy (neutral, and +2) or a proton at each O, or a hydride beside each metal atom, relaxed, undid that and relaxed again, and kept any form that was over 0.04 eV lower with no O–O or metal–metal bond. A wider search can still find lower ones. A sputtered or ALD film isn't made so, and its structure may differ.", "known_errors": "Against PySCF's r²SCAN with all electrons in 11 small molecules, the gradients at In, Ga and Zn were on average 10 to 12% too small with the usual potentials, and 2 to 4% with semicore ones, which free the next s and p shells. With either they were about 4% too small at O, and 3% too large at H. In four cells of amorphous InGaZnO₄, semicore potentials raised In's by 10%, Ga's by 9% and Zn's by 4%. No value here is corrected for that. In five defects' cells with the usual potentials, a cutoff of 600 eV or four k-points moved an element's in r²SCAN by under 1% on average. No larger cell was tried, and no second code has repeated a film.", "lab_check": "Against seven measured couplings of Zn, Ga and O in crystalline oxides and hydroxides, r²SCAN's median miss was 20%, which misses our bar of 15%, LAK's 20% and HSE06's 18%. r²SCAN's were 20 to 26% too small at three Ga, 43% at the one Zn, and up to 17% too large at three O. With semicore potentials, which we tried afterwards, its median miss was 18%. We found none at In or H, or in a film.", "series": "Quadrupole couplings: added H atoms in amorphous Ga–Zn oxide (Ga:Zn = 1:1)", "cell": {"name": "cell 4, site 148", "atoms_with_no_defect": "Ga36 Zn36 O90", "side_Å": 12.64, "film's_density_g/cm³": 5.17}, "charge": "−1", "hydrogen_is": "H on metal", "atoms_within_4_Å_of_the_defect_or_described_below,_by_their_numbers_in_this_cell,_xyz_in_Å": "H 162: 0.00 0.00 0.00; Ga 10: -0.52 -1.46 -0.07; Ga 31: -0.08 1.78 -1.81; O 153: -1.04 1.20 2.15; O 147: -1.86 1.18 -1.57; Zn 46: -2.16 1.60 0.35; O 155: 1.27 -1.23 2.16; O 148: 0.92 -2.61 -0.41; Ga 4: 0.07 -0.06 2.82; O 109: 1.65 2.05 -1.01; O 91: -1.36 -2.02 1.54; O 88: -1.83 -1.80 -1.34; O 81: 0.46 0.25 -2.85; Zn 51: 2.51 -1.49 0.69; O 157: -0.74 3.05 -0.32; Zn 55: 3.02 1.24 0.33; O 138: 3.18 -0.42 -0.78; O 136: 1.90 2.13 1.66; O 85: -3.34 -0.02 0.53; Ga 22: -2.62 -0.34 -2.16; Zn 45: 2.33 -0.17 -2.51; Ga 29: 0.74 3.26 0.73; Ga 6: -3.13 -1.47 1.58", "about_this_form": ["This form came from a search for H on metal, which usually isn't the lowest at this charge: in r²SCAN a hydroxyl beside a metal–metal bond is often lower.", "The film doesn't go back once this defect is undone, so its changes include a lasting rearrangement."], "nuclei": [{"nucleus": "²H of atom 162", "is": "an H on metal", "neighbours_(and_how_many_O_each_metal_has)": "Ga at 1.55 Å (3 O); nearest O at 2.68 and 2.71 Å", "C_Q_MHz": {"r²SCAN": 0.078, "LAK": 0.081, "HSE06": 0.079}, "η": {"r²SCAN": 0.04, "LAK": 0.05, "HSE06": 0.04}}, {"nucleus": "¹⁷O of atom 147", "is": "the most changed O within 4 Å", "neighbours_(and_how_many_O_each_metal_has)": "Ga at 1.80 Å (4 O), Ga at 1.89 Å (5 O), Zn at 1.99 Å (5 O)", "from_the_defect_Å": 2.7, "in_the_perfect_film": "Ga at 1.90 Å (4 O), Ga at 1.93 Å (5 O), Ga at 2.10 Å (5 O), Zn at 2.12 Å (5 O)", "moved_from_there_Å": 1.24, "in_the_perfect_film_in_r²SCAN": {"C_Q_MHz": 3.07, "η": 0.5}, "C_Q_MHz": {"r²SCAN": 4.09, "LAK": 3.76, "HSE06": 4.22}, "η": {"r²SCAN": 0.72, "LAK": 0.73, "HSE06": 0.76}}, {"nucleus": "⁷¹Ga of atom 10", "is": "the nearest metal to an H on metal", "neighbours": "O at 1.85, 1.87 and 1.91 Å; H at 1.55 Å; nearest metal Ga at 3.09 Å", "from_the_defect_Å": 1.55, "in_the_perfect_film": "O at 1.89, 1.90, 1.94, 1.96 and 2.10 Å; nearest metal Ga at 2.91 Å", "moved_from_there_Å": 0.05, "in_the_perfect_film_in_r²SCAN": {"C_Q_MHz": -20.2, "η": 0.83}, "C_Q_MHz": {"r²SCAN": -23.2, "LAK": -23.1, "HSE06": -23.7}, "η": {"r²SCAN": 0.28, "LAK": 0.28, "HSE06": 0.27}}], "other_atoms_within_4_Å": {"columns": "the atom (and its neighbours), its distance from the defect in Å, C_Q in MHz in the perfect film in r²SCAN, the same here in r²SCAN, LAK and HSE06, and η here in r²SCAN", "rows": ["Ga 31 (5 O) 2.54 6.8 -10.2 -10.4 -10.5 0.81", "O 153 (Ga2Zn) 2.68 4.93 -5.52 -5.26 -5.73 0.92", "Zn 46 (5 O) 2.71 18.0 25.6 26.2 25.8 0.21", "O 155 (GaZn2, was Ga2Zn) 2.79 5.18 -5.11 -4.88 -5.28 0.50", "O 148 (Ga2Zn2) 2.79 -3.46 -3.16 -2.97 -3.34 0.92", "Ga 4 (4 O) 2.82 29.3 -35.0 -35.4 -36.8 0.67", "O 109 (Ga2Zn2, was GaZn2) 2.82 4.30 3.93 3.82 4.01 0.55", "O 91 (Ga2Zn) 2.88 3.30 3.99 3.83 4.10 0.34", "O 88 (Ga2Zn) 2.89 5.05 5.33 4.97 5.49 0.31", "O 81 (Ga2Zn) 2.90 5.46 5.11 4.76 5.28 0.55", "Zn 51 (5 O) 3.00 13.7 -18.6 -19.0 -19.4 0.66", "O 157 (Ga2Zn2) 3.15 -3.07 -2.79 -2.63 -2.93 0.69", "Zn 55 (5 O) 3.28 31.7 30.1 30.9 30.3 0.57", "O 138 (Zn4) 3.30 -1.34 1.66 1.52 1.76 0.86", "O 136 (Ga2Zn) 3.30 4.66 4.50 4.25 4.66 0.87", "O 85 (GaZn2) 3.38 5.25 5.27 4.98 5.38 0.64", "Ga 22 (4 O) 3.41 -25.5 20.1 20.3 20.9 0.31", "Zn 45 (4 O) 3.43 23.3 22.2 22.4 22.2 0.65", "Ga 29 (5 O, was 4 O) 3.43 17.9 -21.3 -21.5 -22.1 0.88", "Ga 6 (4 O) 3.80 15.1 14.9 15.0 15.7 0.81"]}, "run_times": ["r²SCAN ground state, with core levels and field gradients, in VASP, 2 runs (162 to 163 atoms): 352 to 566 s each on 16 vCPUs (AMD EPYC).", "LAK ground state, with core levels and field gradients, in VASP (163 atoms): 487 s on 16 vCPUs (AMD EPYC).", "HSE06 ground state, with core levels and field gradients, in VASP (163 atoms): 2,138 s on 16 vCPUs (AMD EPYC)."]}